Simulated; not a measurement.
{"material": "TiN(001) on TiSi₂(111) (C54 structure)", "family": "metal films on silicides and a germanide", "design": {"metal": "TiN(001)", "substrate": "TiSi2(111)"}, "interface": "TiN(001) on TiSi₂(111) (C54 structure)", "metal_structure": "rock salt", "model": "A clean film on a clean face, at 0 K. It is strained to a common cell with at least six of its atoms to a layer, and never to a smaller one or a multiple of that, even where the two lattices match, so it usually meets the face at many different sites. The work of adhesion is the work to part them, or twice the metal's surface energy if that is less. The contact angle follows from it by the Young–Dupré equation.", "method": "r²SCAN+rVV10 with PAW at 450 eV, in the DFT code. The learned potential PET-MAD searched for the face's reconstruction and the film's placing, and DFT relaxed the lowest that it found, with the ceramic's lower half held and the film's outer layers rigid. There is no dipole correction. Each material's crystal and surface energy, and an insulator's band edges, were calculated once beforehand, and aren't among this design's timed runs.", "check_against_measurements": {"summary": "No measurement of wetting was found for these crystals, so the values are unchecked. On insulating oxides and halides, the same method's changes were 0.73 J/m² off, against 0.84 for predicting none.", "properties": {}}, "known_limit": "The work to part is the strained film's, while the metal's surface energy is the unstrained one. The contact angle, the cap on the work of adhesion and any interface energy therefore mix the two, and may be biased where the strain changes the film's area by over 5%, as it does in this cell. The size of that bias wasn't calculated.", "warnings": ["The film is perfectly ordered, and none of its elements is let gather at a face. Its contact angle is only formal."], "caution": "Some of these results are doubtful; see the notes after them.", "work_of_adhesion_J_per_m2": 1.32, "work_to_part_J_per_m2": 1.32, "work_to_part_before_sides_relax_J_per_m2": 1.81, "work_to_part_by_PET_MAD_J_per_m2": 0.64, "given_back_as_sides_relax_J_per_m2": {"film": 0.36, "ceramic": 0.13}, "contact_angle_degrees": 105, "metal_surface_energy_J_per_m2": 1.78, "ceramic_surface_energy_mean_of_both_faces_J_per_m2": 1.87, "first_layer_above_highest_ceramic_atom_angstrom": 1.99, "first_layer_to_nearest_ceramic_atom": {"N–Si": {"least_angstrom": 1.95, "mean_angstrom": 2.8, "film_atoms": 8, "film_atoms_near_the_least": 2, "near_means_within_angstrom": 0.35}, "N–Ti": {"least_angstrom": 3.32, "mean_angstrom": 3.7, "film_atoms": 8, "film_atoms_near_the_least": 3, "near_means_within_angstrom": 0.35}, "Ti–Si": {"least_angstrom": 2.64, "mean_angstrom": 2.8, "film_atoms": 8, "film_atoms_near_the_least": 8, "near_means_within_angstrom": 0.35}, "Ti–Ti": {"least_angstrom": 3.18, "mean_angstrom": 3.66, "film_atoms": 8, "film_atoms_near_the_least": 3, "near_means_within_angstrom": 0.35}}, "in_the_top_angstrom_of_a_cell_of_the_bare_face": "2 Si and 1 Ti", "area_angstrom2": 67.4, "film_principal_strains": [-0.0057, -0.051], "angle_as_laid_between_film_shortest_in_plane_bond_and_face_shortest_repeat_degrees": 8.4, "k_mesh": [5, 2, 1], "crystals": ["TiSi₂ is indexed in Fddd, with a = 4.771 Å, b = 8.210 Å, c = 8.514 Å, as DFT relaxed it. It started from the Crystallography Open Database's entry 1532210, which PET-MAD relaxed first."], "structure_relaxed_by_PET_MAD": {"cell_angstrom": [[-3.549, 4.73, 0.0], [-10.694, -4.73, 0.0], [0.0, 0.0, 29.91]], "elements": ["Si", "Si", "Si", "Si", "Si", "Si", "Ti", "Ti", "Ti", "Ti", "Ti", "Ti", "Si", "Si", "Si", "Si", "Si", "Si", "Si", "Si", "Si", "Si", "Si", "Si", "Ti", "Ti", "Ti", "Ti", "Ti", "Ti", "Si", "Si", "Si", "Si", "Si", "Si", "Si", "Si", "Si", "Si", "Si", "Si", "Ti", "Ti", "Ti", "Ti", "Ti", "Ti", "Si", "Si", "Si", "Si", "Si", "Si", "Ti", "Ti", "Ti", "Ti", "Ti", "Ti", "Ti", "Ti", "N", "N", "N", "N", "N", "N", "N", "N", "Ti", "Ti", "Ti", "Ti", "Ti", "Ti", "Ti", "Ti", "N", "N", "N", "N", "N", "N", "N", "N", "Ti", "Ti", "Ti", "Ti", "Ti", "Ti", "Ti", "Ti", "N", "N", "N", "N", "N", "N", "N", "N", "Ti", "Ti", "Ti", "Ti", "Ti", "Ti", "Ti", "Ti", "N", "N", "N", "N", "N", "N", "N", "N"], "positions_angstrom": [[-4.87, -2.09, 5.5], [-3.672, 2.64, 5.5], [-9.618, -2.09, 5.5], [-7.14, 0.714, 6.138], [-2.392, 0.714, 6.138], [-11.888, 0.714, 6.138], [-5.983, 2.984, 6.47], [-11.929, -1.746, 6.47], [-7.182, -1.746, 6.47], [-4.811, 0.208, 7.251], [-10.757, -4.522, 7.251], [-9.558, 0.208, 7.251], [-8.353, 2.415, 7.841], [-3.605, 2.415, 7.841], [-9.552, -2.315, 7.841], [-2.414, -0.378, 8.609], [-11.909, -0.378, 8.609], [-7.161, -0.378, 8.609], [-6.039, 1.83, 8.888], [-11.986, -2.9, 8.888], [-7.238, -2.9, 8.888], [-4.847, -0.939, 9.843], [-3.648, 3.791, 9.843], [-9.595, -0.939, 9.843], [-8.366, 1.25, 10.164], [-3.618, 1.25, 10.164], [-9.564, -3.48, 10.164], [-6.003, 3.17, 11.067], [-11.942, -1.573, 11.087], [-7.202, -1.573, 11.087], [-5.951, 0.615, 11.383], [-1.216, 0.633, 11.41], [-10.718, 0.631, 11.428], [-8.361, 2.591, 12.357], [-3.567, 2.583, 12.377], [-9.522, -2.136, 12.371], [-8.414, 0.089, 12.62], [-3.667, 0.093, 12.616], [-13.171, 0.09, 12.589], [-6.076, 2.02, 13.317], [-11.943, -2.734, 13.472], [-7.222, -2.71, 13.496], [-1.255, -0.543, 13.965], [-10.725, -0.514, 14.055], [-5.985, -0.487, 13.942], [-8.434, 1.389, 14.8], [-3.479, 1.338, 14.818], [-9.588, -3.336, 14.735], [-3.653, -1.131, 15.091], [-13.18, -1.101, 15.026], [-8.319, -1.122, 15.081], [-5.848, 1.672, 15.574], [-11.673, -2.667, 16.039], [-7.334, -3.128, 16.039], [-6.966, 3.081, 17.937], [-8.708, 5.457, 18.027], [-10.945, 3.729, 17.978], [-13.175, 1.91, 17.954], [-15.423, 0.088, 18.095], [-9.146, 1.302, 18.061], [-14.969, 4.267, 18.02], [-17.223, 2.508, 18.012], [-10.732, 5.747, 18.033], [-8.949, 3.405, 18.039], [-11.164, 1.604, 17.951], [-13.418, -0.17, 18.04], [-4.95, 2.82, 18.056], [-12.957, 3.968, 18.043], [-15.192, 2.195, 17.946], [-6.726, 5.157, 18.021], [-4.952, 2.799, 20.174], [-6.734, 5.158, 20.163], [-8.952, 3.39, 20.156], [-11.187, 1.609, 20.139], [-13.408, -0.163, 20.162], [-10.733, 5.748, 20.172], [-12.955, 3.967, 20.155], [-15.183, 2.209, 20.142], [-6.952, 3.089, 20.115], [-8.729, 5.462, 20.134], [-10.954, 3.674, 20.11], [-13.184, 1.902, 20.097], [-15.416, 0.142, 20.137], [-9.185, 1.317, 20.134], [-14.956, 4.272, 20.113], [-17.185, 2.496, 20.118], [-6.951, 3.092, 22.298], [-8.725, 5.457, 22.298], [-10.955, 3.683, 22.298], [-13.185, 1.909, 22.298], [-15.415, 0.135, 22.298], [-9.18, 1.318, 22.298], [-14.96, 4.274, 22.298], [-17.189, 2.5, 22.298], [-10.728, 5.752, 22.298], [-8.953, 3.387, 22.298], [-11.183, 1.613, 22.298], [-13.412, -0.16, 22.298], [-4.948, 2.796, 22.298], [-12.957, 3.978, 22.298], [-15.187, 2.205, 22.298], [-6.723, 5.161, 22.298], [-4.948, 2.796, 24.41], [-6.723, 5.161, 24.41], [-8.953, 3.387, 24.41], [-11.183, 1.613, 24.41], [-13.412, -0.16, 24.41], [-10.728, 5.752, 24.41], [-12.957, 3.978, 24.41], [-15.187, 2.205, 24.41], [-6.951, 3.092, 24.41], [-8.725, 5.457, 24.41], [-10.955, 3.683, 24.41], [-13.185, 1.909, 24.41], [-15.415, 0.135, 24.41], [-9.18, 1.318, 24.41], [-14.96, 4.274, 24.41], [-17.189, 2.5, 24.41]]}, "structure_relaxed_by_DFT": {"cell_angstrom": [[-3.549, 4.73, 0.0], [-10.694, -4.73, 0.0], [0.0, 0.0, 29.91]], "elements": ["Si", "Si", "Si", "Si", "Si", "Si", "Ti", "Ti", "Ti", "Ti", "Ti", "Ti", "Si", "Si", "Si", "Si", "Si", "Si", "Si", "Si", "Si", "Si", "Si", "Si", "Ti", "Ti", "Ti", "Ti", "Ti", "Ti", "Si", "Si", "Si", "Si", "Si", "Si", "Si", "Si", "Si", "Si", "Si", "Si", "Ti", "Ti", "Ti", "Ti", "Ti", "Ti", "Si", "Si", "Si", "Si", "Si", "Si", "Ti", "Ti", "Ti", "Ti", "Ti", "Ti", "Ti", "Ti", "N", "N", "N", "N", "N", "N", "N", "N", "Ti", "Ti", "Ti", "Ti", "Ti", "Ti", "Ti", "Ti", "N", "N", "N", "N", "N", "N", "N", "N", "Ti", "Ti", "Ti", "Ti", "Ti", "Ti", "Ti", "Ti", "N", "N", "N", "N", "N", "N", "N", "N", "Ti", "Ti", "Ti", "Ti", "Ti", "Ti", "Ti", "Ti", "N", "N", "N", "N", "N", "N", "N", "N"], "positions_angstrom": [[-4.87, -2.09, 5.5], [-3.672, 2.64, 5.5], [-9.618, -2.09, 5.5], [-7.14, 0.714, 6.138], [-2.392, 0.714, 6.138], [-11.888, 0.714, 6.138], [-5.983, 2.984, 6.47], [-11.929, -1.746, 6.47], [-7.182, -1.746, 6.47], [-4.811, 0.208, 7.251], [-10.757, -4.522, 7.251], [-9.558, 0.208, 7.251], [-8.353, 2.415, 7.841], [-3.605, 2.415, 7.841], [-9.552, -2.315, 7.841], [-2.414, -0.378, 8.609], [-11.909, -0.378, 8.609], [-7.161, -0.378, 8.609], [-6.039, 1.83, 8.888], [-11.986, -2.9, 8.888], [-7.238, -2.9, 8.888], [-4.847, -0.939, 9.843], [-3.648, 3.791, 9.843], [-9.595, -0.939, 9.843], [-8.366, 1.25, 10.164], [-3.618, 1.25, 10.164], [-9.564, -3.48, 10.164], [-6.03, 3.174, 11.063], [-11.976, -1.566, 11.076], [-7.229, -1.563, 11.069], [-5.977, 0.622, 11.386], [-1.226, 0.633, 11.422], [-10.74, 0.64, 11.429], [-8.387, 2.595, 12.346], [-3.61, 2.587, 12.366], [-9.563, -2.128, 12.353], [-8.418, 0.073, 12.633], [-3.674, 0.085, 12.63], [-13.172, 0.078, 12.606], [-6.072, 2.025, 13.355], [-11.975, -2.74, 13.484], [-7.222, -2.718, 13.506], [-1.279, -0.534, 14.024], [-10.77, -0.536, 14.06], [-6.02, -0.49, 13.941], [-8.452, 1.367, 14.802], [-3.556, 1.34, 14.836], [-9.589, -3.35, 14.746], [-3.69, -1.136, 15.078], [-13.183, -1.116, 15.048], [-8.338, -1.135, 15.115], [-5.891, 1.71, 15.624], [-11.688, -2.756, 15.979], [-7.293, -3.162, 15.976], [-6.955, 3.07, 17.904], [-8.696, 5.462, 17.972], [-10.944, 3.729, 17.937], [-13.173, 1.896, 17.885], [-15.424, 0.086, 18.016], [-9.145, 1.316, 17.976], [-14.964, 4.267, 17.962], [-17.205, 2.501, 17.962], [-10.724, 5.741, 18.001], [-8.943, 3.402, 17.997], [-11.165, 1.613, 17.925], [-13.414, -0.171, 18.011], [-4.937, 2.815, 18.023], [-12.956, 3.967, 18.007], [-15.19, 2.194, 17.918], [-6.714, 5.151, 18.002], [-4.947, 2.788, 20.102], [-6.72, 5.158, 20.092], [-8.946, 3.386, 20.092], [-11.178, 1.61, 20.054], [-13.405, -0.163, 20.097], [-10.718, 5.753, 20.094], [-12.95, 3.972, 20.094], [-15.175, 2.204, 20.059], [-6.948, 3.092, 20.087], [-8.72, 5.453, 20.1], [-10.949, 3.678, 20.075], [-13.177, 1.903, 20.061], [-15.411, 0.133, 20.094], [-9.174, 1.315, 20.09], [-14.952, 4.271, 20.07], [-17.181, 2.498, 20.086], [-6.946, 3.089, 22.252], [-8.721, 5.454, 22.252], [-10.951, 3.681, 22.252], [-13.18, 1.907, 22.252], [-15.41, 0.133, 22.252], [-9.176, 1.316, 22.252], [-14.955, 4.272, 22.252], [-17.185, 2.498, 22.252], [-10.723, 5.75, 22.252], [-8.948, 3.385, 22.252], [-11.178, 1.611, 22.252], [-13.408, -0.163, 22.252], [-4.944, 2.794, 22.252], [-12.953, 3.976, 22.252], [-15.183, 2.202, 22.252], [-6.719, 5.159, 22.252], [-4.944, 2.794, 24.365], [-6.719, 5.159, 24.365], [-8.948, 3.385, 24.365], [-11.178, 1.611, 24.365], [-13.408, -0.163, 24.365], [-10.723, 5.75, 24.365], [-12.953, 3.976, 24.365], [-15.183, 2.202, 24.365], [-6.946, 3.089, 24.365], [-8.721, 5.454, 24.365], [-10.951, 3.681, 24.365], [-13.18, 1.907, 24.365], [-15.41, 0.133, 24.365], [-9.176, 1.316, 24.365], [-14.955, 4.272, 24.365], [-17.185, 2.498, 24.365]]}, "notes_on_the_results": {"warnings": ["The ceramic's top, from which the height is taken, is at its highest Si, and 0.23 Å above the bare face's. Of the atoms in its outer 1 Å, 2 of 6 Si have risen by 0.23 Å and 1 of 6 Si has sunk by 0.12 Å. The rest have kept their heights within 0.1 Å."]}, "run_times": ["search of a film's placings with PET-MAD (118 atoms): 60 s on 16 vCPUs (Intel Xeon).", "r²SCAN+rVV10 relaxation of a slab, 5 runs (54 to 118 atoms): 103 to 346 s each on 16 vCPUs (AMD EPYC, Intel Xeon)."]}